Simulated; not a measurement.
{"formula": "C8H7ClO3", "space_group": "P2_1", "property": "spin–orbit splittings at the band edges", "method": {"name": "r²SCAN with spin–orbit coupling", "program": "dft", "known_error": "In our tests on 11 semiconductors with no atom heavier than tellurium, r²SCAN's split-off energies were typically 5% under the measured ones (in Carrier and Wei, arXiv:cond-mat/0403409), while its gaps are usually too narrow, and its spin splittings have had only one test against measurement (Sakano et al., arXiv:1205.3005)."}, "notes": ["The bands, and so the gap, were made self-consistent with spin–orbit coupling, with no atom moved.", "Coordinates of k are in the reciprocal axes of the conventional cell.", "The remaining notes are on the crystal's structure and ground state.", "In a crystal of molecules, the gap in r²SCAN+rVV10 was typically 35 to 45% narrower than by G₀W₀ in our tests."], "values": {"r²SCAN_gap_without_the_coupling_eV": 4.14, "r²SCAN_gap_with_the_coupling_eV": 4.14, "valence_top_at": "zone-boundary point k = (0, 0, 0.5)", "conduction_bottom_at": "zone-boundary point k = (0, 0, 0.5)", "valence_spin_splitting_meV": 0, "valence_spin_splitting_coefficient_α_eV_Å": "under 0.05", "conduction_spin_splitting_meV": 0, "conduction_spin_splitting_coefficient_α_eV_Å": "under 0.05"}, "structure": {"cell": {"a": 7.918, "b": 7.4, "c": 13.789, "beta": 106.46}, "sites": [["C", "2a", 0.0447, 0, 0.4325], ["C", "2a", 0.0722, 0.5317, 0.8333], ["C", "2a", 0.0827, 0.6614, 0.9075], ["C", "2a", 0.0975, 0.4358, 0.6599], ["C", "2a", 0.1093, 0.5734, 0.7429], ["C", "2a", 0.1274, 0.8373, 0.8906], ["C", "2a", 0.1571, 0.7508, 0.7285], ["C", "2a", 0.1651, 0.8823, 0.8011], ["C", "2a", 0.3398, 0.5726, 0.4153], ["C", "2a", 0.358, 0.1472, 0.2051], ["C", "2a", 0.3659, 0.1928, 0.1087], ["C", "2a", 0.377, 0.28, 0.2782], ["C", "2a", 0.3936, 0.3708, 0.0857], ["C", "2a", 0.4069, 0.4597, 0.2575], ["C", "2a", 0.4159, 0.5014, 0.1605], ["C", "2a", 0.4474, 0.5981, 0.3411], ["H", "2a", 0.0581, 0.3052, 0.683], ["H", "2a", 0.054, 0.6248, 0.9772], ["H", "2a", 0.1058, 0.5542, 0.422], ["H", "2a", 0.1326, 0.9386, 0.9481], ["H", "2a", 0.188, 0.7862, 0.659], ["H", "2a", 0.2001, 1.0196, 0.7878], ["H", "2a", 0.2828, 0.5022, 0.5916], ["H", "2a", 0.2898, 0.0168, 0.4932], ["H", "2a", 0.3166, 0.2089, 0.6141], ["H", "2a", 0.3365, 0.0084, 0.2232], ["H", "2a", 0.3516, 0.0902, 0.0508], ["H", "2a", 0.372, 0.2428, 0.3535], ["H", "2a", 0.401, 0.4086, 0.0112], ["H", "2a", 0.4136, 0.7333, 0.309], ["O", "2a", 0.0099, 0.0829, 0.5014], ["O", "2a", 0.1708, 0.5555, 0.3698], ["O", "2a", 0.2051, 0.9678, 0.4289], ["O", "2a", 0.2599, 0.4115, 0.6384], ["O", "2a", 0.371, 0.091, 0.6063], ["O", "2a", 0.4052, 0.5726, 0.5067], ["Cl", "2a", 0.0057, 0.3145, 0.8553], ["Cl", "2a", 0.4685, 0.72, 0.132]], "relaxed_in": "r²SCAN+rVV10", "starting_structure": "a measured one from the Crystallography Open Database"}, "ground_state": {"method": "r²SCAN+rVV10", "program": "dft", "energy_above_hull_meV_per_atom": 232, "magnetic_order": "none"}, "notes_on_the_results": {"notes": ["Without the coupling, neither edge is a threefold level that lies clear of the other bands, so no split-off energy is given.", "Spins at the valence edge: the band's two branches lie within 1 meV of each other. Near the zone-boundary point k = (0, 0, 0.5) they have no splitting that is linear in k, or one with a coefficient under 0.05 eV Å.", "Spins at the conduction edge: the band's two branches lie within 1 meV of each other. Near the zone-boundary point k = (0, 0, 0.5) they have no splitting that is linear in k, or one with a coefficient under 0.05 eV Å."]}, "run_times": {"this_property": ["r²SCAN single point, 2 runs (76 atoms): 7 s (12 k-points) and 29 s (60 k-points) on 16 vCPUs (AMD EPYC).", "r²SCAN single point with band energies, 3 runs (76 atoms, 12 k-points): from 21 s (bands at 22 k-points) to 76 s (bands at 59 k-points) on 16 vCPUs, summing to 2.2 min.", "r²SCAN+SOC single point with band energies (76 atoms, 12 k-points, with a search for the band edges over many further k-points): 4.2 min on 16 vCPUs (Intel Xeon).", "Together these used 1.9 vCPU-hours."]}}